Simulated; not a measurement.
{"formula": "La2GeI2", "space_group": "R-3m", "property": "orbital make-up of the electronic states", "method": {"name": "r²SCAN+rVV10, with Löwdin's projections of the states", "program": "our DFT code", "known_error": "In our tests on 61 crystals, our DFT code and VASP agreed within 0.05 eV on a centre and 1 point on a share nine times in ten, but another choice of orbitals often changes a share by 10 to 60% of itself, and typically moves a centre by 0.1 eV, or by 0.3 for an early metal's d and 0.7 for a metal's p."}, "notes": ["Our DFT code projects the states on free atoms' orbitals, made orthogonal by Löwdin's method, and our own script averages over energy, so counts and shares are approximate.", "A shell's centre is the mean energy of the middle 80% of its filled states, over all its element's atoms, and its marks are the means around their 10% and 90% points. Its count includes its share of the bonds, so a formally empty shell has one too.", "Energies are from the valence-band top, and states are counted down to −12 eV, or −17 for La 5d, Ge 4s, Ge 4p and I 5p. A shell may have gaps between its marks, so its centre is a mean and needn't be a level. Weight in a distant band can pull a mark far out, and the centre too.", "The shares of the highest filled and the lowest empty state are means over any states that are degenerate with them. Those within 0.3 eV can differ, since a flatter band nearby can outweigh that state.", "The rest of the states lies in shells that aren't named, such as most elements' outer s, or in no orbital, as between the atoms. Most metals' empty p shells aren't projected on, so their neighbours' counts and shares take in part of that weight.", "The d shell of La is wide enough to take in part of the neighbours' states, so its weight in the filled states can be too high.", "The f shell of La is empty in the free atom, so its count is mixed in from other states, and its weight in the filled states depends much on the projection.", "r²SCAN puts the empty f levels of La too low, so their share of the lowest empty states can be too high.", "These states are calculated without spin–orbit coupling, which would split I 5p."], "caution": "The crystal's structure or ground state is in some doubt; see the notes after the results.", "structure": {"cell": {"a": 4.47, "c": 32.493}, "sites": [["La", "6c", 0, 0, 0.3851], ["Ge", "3a", 0, 0, 0], ["I", "6c", 0, 0, 0.2183]], "relaxed_in": "r²SCAN+rVV10", "starting_structure": "a measured one from the Crystallography Open Database"}, "values": {"filled_shells": {"La 5d": {"electrons_per_atom": 1.9, "centre_eV": null, "lower_mark_eV": null, "upper_mark_eV": -0.2}, "La 4f": {"electrons_per_atom": 0.2, "centre_eV": -1.03, "lower_mark_eV": -3.6, "upper_mark_eV": -0.1}, "Ge 4s": {"electrons_per_atom": 1.4, "centre_eV": -6.8, "lower_mark_eV": -7.0, "upper_mark_eV": -6.3}, "Ge 4p": {"electrons_per_atom": 3.3, "centre_eV": -0.53, "lower_mark_eV": -3.7, "upper_mark_eV": -0.1}, "I 5p": {"electrons_per_atom": 5.3, "centre_eV": -3.06, "lower_mark_eV": -3.8, "upper_mark_eV": -2.4}}, "shares_within_0.3_eV_of_the_valence_band_top_percent": {"Ge 4p": 49, "La 5d": 39, "La 4f": 6, "I 5p": 5, "the rest": 2}, "shares_within_0.3_eV_of_the_conduction_band_bottom_percent": {"La 5d": 87, "I 5p": 5, "La 4f": 3, "Ge 4p": 3, "the rest": 3}, "shares_of_the_highest_filled_state_percent": {"Ge 4p": 45, "La 5d": 32, "I 5p": 12, "La 4f": 10, "the rest": 1}, "shares_of_the_lowest_empty_state_percent": {"La 5d": 94, "I 5p": 3, "La 4f": 1, "the rest": 2}}, "ground_state": {"method": "r²SCAN+rVV10", "program": "our DFT code", "energy_above_hull_meV_per_atom": 0, "magnetic_order": "none"}, "notes_on_the_results": {"notes": ["Part of La 5d lies far down, among the s bands, which pull its lower mark down to −7.7 eV, and can pull its centre too, which comes out at −1.92 eV, so neither is given as a value.", "The remaining notes are on the crystal's structure and ground state.", "At its size, the gap in r²SCAN+rVV10 is typically 20 to 40% too narrow, by our tests, and can be under half the real one."]}, "run_times": {"this_property": ["Our DFT code, r²SCAN+rVV10 single point with density of states (5 atoms, 8×8×8 k-mesh, 15×15×15 k-mesh for the density of states): 19 s on 16 vCPUs (AMD EPYC)."]}}